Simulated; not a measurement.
{"formula": "Pb0.867Zn0.133Se", "space_group": "Fm-3m", "property": "random alloy", "of": {"alloy": "Pb1-xZnxSe", "x": 0.133}, "method": {"name": "r²SCAN+rVV10 on a special quasirandom cell of 90 atoms, at 0 K and without the entropy of mixing; the gap is HSE06's without spin–orbit coupling, self-consistent on one k-point, plus what a dense mesh adds in the end members, and with degenerate band edges averaged", "program": "The DFT code, and icet 4.0 for the arrangement", "known_error": "In our tests on 56 compounds of Tl, Pb or Bi, HSE06 without spin–orbit coupling missed the measured gap by 0.5 eV on average, and was usually too wide."}, "notes": ["The distances are means over each shared site's 6 nearest atoms.", "The formation energy is relative to fcc Pb, hcp Zn and trigonal Se."], "caution": "Some of these results are doubtful; see the notes after them.", "values": {"band_gap_eV": 1.19, "band_gap_with_spin_orbit_eV": 0.75, "gap_type": null, "bowing_at_this_x_eV": null, "end_members_gaps_in_this_structure_eV": {"PbSe": 0.72}, "mixing_energy_meV_per_atom": 18.4, "interaction_parameter_eV_per_shared_site": 0.318, "formation_energy_eV_per_atom": -0.634, "density_g_per_cm3": 7.87, "volume_Å3_per_atom": 28.18, "volume_above_vegards_law_percent": 3.0, "mean_nearest_neighbour_distances_Å": {"Pb–Se": 3.08, "Zn–Se": 2.92}}, "structure": {"cell": {"a": 6.087}, "sites": [[{"Pb": 0.867, "Zn": 0.133}, "4a", 0, 0, 0], ["Se", "4b", 0.5, 0.5, 0.5]], "relaxed_in": "r²SCAN+rVV10", "starting_structure": "one between the relaxed PbSe and ZnSe, both begun in the structure of PbSe, which is a measured one from the Crystallography Open Database"}, "ground_state": {"method": "r²SCAN+rVV10", "program": "dft", "energy_above_hull_meV_per_atom": 56}, "notes_on_the_results": {"notes": ["The valence top has only 45% of its weight at L, unlike an end member's, so the gap counts as neither direct nor indirect. It may be narrower in a larger cell.", "The gap with spin–orbit coupling is HSE06's, less the 0.44 eV that the coupling takes from r²SCAN+rVV10's gap in this cell.", "The bowing has no value, since ZnSe has no gap in this structure.", "By a learned potential, ZnSe would distort in this structure and gain 98 meV per atom. Its energy and volume leave that out, while the alloy's cell was free to distort, so the mixing energy may be too low, and the departure from Vegard's law may be the distortion's.", "Among measured and predicted phases the hull is of PbSe (Fm-3m) and ZnSe (F-43m), and lies 38 meV per atom below the end members in this structure, from which the mixing energy is taken.", "The structure is the supercell's average, in PbSe's symmetry, and the atoms lie up to 0.80 Å from its sites. A learned potential took the relaxation's first steps, and DFT finished it."]}, "run_times": {"this_property": ["r²SCAN+rVV10 single point, 4 runs (2 atoms): from 3 s (6×6×6 k-mesh, spin-polarised) to 8 s (360 k-points) on 4 vCPUs (AMD EPYC), summing to 17 s.", "r²SCAN+rVV10 relaxation (2 atoms, 7×7×7 k-mesh, 4 steps): 10 s on 4 vCPUs (AMD EPYC 7R43).", "r²SCAN+rVV10 single point with band energies, 2 runs (2 atoms, 7×7×7 k-mesh): 3 s (bands at 73 k-points) and 3 s (bands at 3 k-points) on 4 vCPUs (Intel Xeon 6975P-C).", "r²SCAN+rVV10+SOC single point with band energies (2 atoms, 6×6×6 k-mesh, bands at 6 k-points): 4 s on 4 vCPUs (AMD EPYC 9R45).", "r²SCAN+rVV10+SOC single point with density of states (2 atoms, 13×13×13 k-mesh): 9 s on 4 vCPUs (AMD EPYC).", "The learned potential PET-MAD, first guess at the structure, which DFT may not use (2 atoms): 12 s on 4 vCPUs (AMD EPYC).", "r²SCAN+rVV10 single point, 5 runs (2 atoms): from 4 s (6×6×6 k-mesh, spin-polarised) to 9 s (360 k-points) on 4 vCPUs (Intel Xeon), summing to 29 s.", "r²SCAN+rVV10 relaxation, 2 runs (2 atoms): 8 s (13×13×13 k-mesh, 5 steps) and 11 s (18×18×18 k-mesh, 4 steps) on 4 vCPUs (Intel Xeon).", "r²SCAN+rVV10 relaxation (90 atoms, 2×2×2 k-mesh, 7 steps): 2.4 min on 16 vCPUs (AMD EPYC).", "r²SCAN+rVV10 single point with band energies, 5 runs (2 atoms): from 4 s (11×11×11 k-mesh, bands at 6 k-points) to 6 s (45 k-points, bands at 4 k-points) on 4 vCPUs (Intel Xeon), summing to 27 s.", "r²SCAN+rVV10 single point with band energies (90 atoms, 1 k-point, bands at 4 k-points): 24 s on 16 vCPUs (AMD EPYC).", "The learned potential PET-MAD, relaxations of the shaken end members, with the choice of their supercell (90 atoms): 4.4 min on 4 vCPUs (AMD EPYC).", "HSE06 single point with band energies, 3 runs (2 atoms, bands at 4 k-points): from 6 s (7×7×7 k-mesh) to 13 s (6×6×6 k-mesh) on 16 vCPUs (Intel Xeon), summing to 28 s.", "icet and the learned potential PET-MAD, search for a special quasirandom structure, and its relaxation to start DFT from (90 atoms): 2.0 min on 4 vCPUs (AMD EPYC).", "r²SCAN+rVV10+SOC single point with band energies (2 atoms, 45 k-points, bands at 4 k-points): 11 s on 4 vCPUs (Intel Xeon).", "r²SCAN+rVV10+SOC single point with band energies (90 atoms, 1 k-point, bands at 1 k-point): 6.5 min on 16 vCPUs (Intel Xeon).", "HSE06 single point with unfolded bands (90 atoms, 1 k-point, bands at 1 k-point): 31 min on 32 vCPUs (Intel Xeon).", "Together these used 20 vCPU-hours.", "Of these, the runs added for a random alloy's supercell (methods run: r²SCAN+rVV10, a learned potential, HSE06, r²SCAN+rVV10+SOC) used 20 vCPU-hours.", "A calculation may also rest on runs that weren't added for it.", "Its runs, timed or not, include those on its pure end members."]}}